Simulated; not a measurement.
{"formula": "Ag2InGaO4", "space_group": "P-3m1", "property": "point defect", "of": {"defect": "F on O's site", "site": ["O", "2d", "1/3", "2/3", 0.4242]}, "method": {"name": "HSE06 supercell at one k-point, with the atoms held where r²SCAN left them after a search in PBEsol, and corrected for its size", "program": "VASP 6.6.1, with our DFT code for the band gap and the permittivities, and pydefect 0.10.1 for the correction", "known_error": "Twenty donors' levels were 0.13 eV from measured ones on average, but the eight deeper than 0.1 eV were 0.3 off and the worst 1.2."}, "notes": ["Charges from +1 to −1 were calculated, in a supercell of 96 atoms whose images lie 10.8 Å apart. There, at one mean-value k-point, away from Γ, VASP relaxed eleven defect structures with PBEsol, and then, with r²SCAN, the best at each charge that the defect held. A relaxation stops, often at its first step in the second functional, once it is predicted to gain under 4 meV more in the first or 8 meV in the second, and that gain is counted. One that runs out of steps may have up to 50 meV left. The size correction (after Kumagai and Oba) uses a static permittivity of 7.8 to 11.2 by axis. Of two sites it is on the one that is lowest at a charge of +1, by 0.05 eV in PBEsol. Its other charges were started only there, and on another site its levels may differ.", "Only the nearest neighbours are listed, so longer bonds may be left out.", "A shallow level's depth isn't the hybrid's own, since the model takes its mass and permittivity from the study in r²SCAN.", "The remaining notes are on the crystal's structure and ground state.", "r²SCAN puts Cu's and Ag's filled d levels too high, so such a compound's gap is typically 0.8 to 1.5 eV too narrow, and can close."], "caution": "Some of these results are doubtful; see the notes after them.", "values": {"host_band_gap_eV": 1.75, "stable_charges": [1, 0], "transition_levels": [{"charges": "+1/0", "above_valence_band_eV": 1.7, "below_conduction_band_eV": 0.05, "kind": "shallow donor"}]}, "structure": {"cell": {"a": 3.129, "c": 12.581}, "sites": [["Ag", "2d", "1/3", "2/3", 0.2575], ["In", "1a", 0, 0, 0], ["Ga", "1b", 0, 0, 0.5], ["O", "2d", "1/3", "2/3", 0.0915], ["O", "2d", "1/3", "2/3", 0.4242]], "relaxed_in": "r²SCAN", "starting_structure": "a calculated one from the Open Quantum Materials Database"}, "ground_state": {"method": "r²SCAN", "program": "our DFT code", "energy_above_hull_meV_per_atom": 49, "magnetic_order": "none"}, "notes_on_the_results": {"notes": ["VASP then ran HSE06 on two of the defect's structures and on the perfect cell, with the atoms held. Those are the states that were stable in r²SCAN or might become so, and the hybrid hasn't tested any other charge. The valence-band top is the perfect cell's highest level, moved by r²SCAN's step from its k-point to the true top, and the gap of 1.8 eV is HSE06's by our DFT code.", "As the Fermi level rises through the gap, the defect's charge goes from +1 to 0. (+1/0) is shallow: no deeper state of its electron was found, and a hydrogen-like model with a calculated band mass of 0.33 free-electron masses binds it by roughly 0.046 eV. No negative state was found to be stable in the gap.", "Counting from the valence-band top, the study from r²SCAN's energies, in the same gap, has (+1/0) shallow, about 0.046 eV from the conduction-band bottom by a hydrogen-like model.", "At a charge of +1, it has 1 Ag at 2.14 Å and 3 Ga at 2.23 Å, where O had 3 Ga at 2.04 Å and 1 Ag at 2.10 Å.", "In HSE06 some of the charge is in a band at a charge of 0, so that state is left out.", "At a charge of −1 the extra electrons spread widely from each of the search's usual starting structures that settled in PBEsol, whose conduction band lies too low. So four distorted starting structures were relaxed again at a k-point where that band lies 0.97 eV higher. None gave a settled structure with those electrons localised in the gap. A DX centre isn't ruled out.", "These further numbers aren't settled. A state at a charge of 0 isn't counted, since some of the charge is in a band. If it is counted, then by HSE06's own states, at +1 and 0, (+1/0) lies 0.23 eV inside the conduction band. The energy of so spread an electron depends on the cell. At its one k-point, the perfect crystal's lowest empty level lies 0.56 eV above the conduction-band bottom, and the electron gains up to 0.10 eV by exchange with itself."]}, "run_times": {"this_property": ["Our DFT code, r²SCAN single point (8 atoms, 144 k-points): 5 s on 4 vCPUs (Intel Xeon 6975P-C).", "Our DFT code, HSE06 single point with band energies (8 atoms, 225 k-points, bands at 2 k-points): 49 s on 16 vCPUs (AMD EPYC).", "Our DFT code, r²SCAN single point with band energies (8 atoms, 225 k-points, bands at 4 k-points): 5 s on 4 vCPUs (Intel Xeon).", "Our DFT code, r²SCAN DFPT Γ-point phonons, permittivity and Born charges with their ground state (8 atoms, 225 k-points, further k-points of its own for the field's response): 2.6 min on 4 vCPUs (Intel Xeon Platinum 8488C).", "pydefect, finite-size charge corrections, 11 runs: 2 to 3 s each on 4 vCPUs (AMD EPYC), summing to 30 s.", "Its runs, timed or not, include those on the perfect crystal, and the semilocal search for the defect's structures."]}}